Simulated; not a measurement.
{"fragment": "SiH2F2", "formula": "SiH2F2", "face": "Mo₃Si(110)", "about": "Part of a network of reactions for the thermal atomic layer deposition of Mo3Si on itself. The slab was cut from the crystal at rev-vdW-DF2's lattice (a = 4.891 Å), and is 6.7 Å thick, with its lowest 44% of atoms held and Si outermost. In rev-vdW-DF2 it had the lowest surface energy of 15 endings of 5 low-index faces that aren't polar, each in its smallest cell, at chemical potentials midway between those of the film's equilibria with its two neighbouring solids. In rev-vdW-DF2's tests of this slab with Cl, CO and an adatom, a finer k-mesh than the energies' moved an energy of adsorption by up to 0.008 eV (0.5%), a wider cell (where the site was the same) by 0.005 eV (0.3%), and more held layers by 0.05 eV (3.1%), where the percentages are of those energies' mean size.", "method": "Plane-wave PAW DFT. rev-vdW-DF2 made the structures and vibrations, from starts that learned potentials proposed, and r²SCAN+rVV10, optB88-vdW and RPBE are single points on those structures. optB88-vdW is close kin to rev-vdW-DF2, so their agreement shows little, and RPBE has no dispersion, so it binds large fragments too weakly. A star marks what is adsorbed. Each fragment is alone in its cell on a clean face, where a film that grows is crowded and rough. Energies are electronic, with no zero-point energy unless they say so. The slab is Mo48Si24, with its lowest 32 atoms held, in a cell of 1.35 nm² by 22.5 Å, with a dipole correction. Its k-mesh is 2×2 shifted for structures and 3×3 shifted for energies, which are extrapolated from a Gaussian smearing of 0.2 eV. Each energy had a search for lower electronic states. rev-vdW-DF2's also tested for a magnet, and the other methods have spin only where it found one. Free molecules and solids were relaxed in rev-vdW-DF2 too, in cells and meshes of their own, and each method has one cutoff for them and the slab. Atoms count as bonded within 1.22 times the sum of their covalent radii plus 0.1 Å, and hollows of different stacking aren't told apart. Wavenumbers are with the slab held still, so by the reduced mass the stretch of a bond to one of its atoms is too low, by up to about half where that atom is much the lighter.", "search": "The learned potential PET-MAD relaxed 112 starts, which were made by bringing the free molecule down onto the face, and as that could put its centre on the slab, 48 more that were docked. It then tried 64 changes to the lowest. Another learned potential relaxed 144 more starts. DFT relaxed 2 of the proposed structures.", "known_errors": ["Against 9 binding energies of H, O and small molecules on Ru, Rh and Ir, derived from measurements, the mean absolute error was 0.33 eV (29% of the mean size) in rev-vdW-DF2, 0.49 (43%) in r²SCAN+rVV10, 0.33 (29%) in optB88-vdW and 0.29 (25%) in RPBE. In rev-vdW-DF2, all of them were too strong. RPBE's error is mostly that of NH₃ and two alkanes, which it binds too weakly or not at all. In rev-vdW-DF2, 7 differences between them of over 0.2 eV (0.61 on average) were 25% off, and 100% had the right sign. So rev-vdW-DF2 missed our pass mark (0.2 eV and 25%, with differences under 50% off and 85% right in sign). Trends between faces are barely tested. No measured case had a halogen, a precursor or a large ligand, or was on Mo or a compound.", "A random 75 early fragments were searched again, about three times as hard and from another seed. In rev-vdW-DF2 that found a state over 0.1 eV lower (3% of a mean formation energy) in 6 of them, by at most 0.8 eV. The larger ones among them had had about 50 to 65 starts on PET-MAD, where later ones have 112."], "adsorption_energy_eV": {"reaction": "SiH2F2(g) → SiH2F2*", "rev-vdW-DF2": -1.46, "r²SCAN+rVV10": -1.65, "optB88-vdW": -1.34, "RPBE": -0.87, "range": "0.78 eV, 59% of their mean size (0.31 eV without RPBE)", "signs": "agree"}, "formation_energy_eV": {"reaction": "2 HF(g) + SiH4(g) → SiH2F2* + 2 H2(g)", "rev-vdW-DF2": -3.93, "r²SCAN+rVV10": -4.25, "optB88-vdW": -3.92, "RPBE": -3.09, "range": "1.16 eV, 31% of their mean size (0.33 eV without RPBE)", "signs": "agree"}, "desorption": {"about": "Whole, by detailed balance with an ideal gas, assuming that every collision sticks with no barrier, on 15 sites a nm². It may react sooner. The adsorbate's atoms vibrate harmonically on a rigid slab, with imaginary modes and those under 50 cm⁻¹ raised to that, which understates the entropy of what is loosely bound.", "°C": [200, 300, 400], "rev-vdW-DF2_zero_point_change_on_adsorbing_eV": -0.0, "free_energy_of_adsorption_at_10_Pa_eV": {"rev-vdW-DF2": [-0.18, 0.08, 0.34], "r²SCAN+rVV10": [-0.37, -0.1, 0.16], "optB88-vdW": [-0.06, 0.21, 0.47], "RPBE": [0.41, 0.68, 0.94]}, "log10_rate_constant_per_s": {"rev-vdW-DF2": [2.1, 4.7, 6.5], "r²SCAN+rVV10": [0.1, 3.0, 5.1], "optB88-vdW": [3.4, 5.8, 7.4], "RPBE": [8.4, 9.9, 10.9], "range": [8.3, 6.9, 5.8], "range_without_RPBE": [3.3, 2.8, 2.3]}}, "in_rev-vdW-DF2": {"bonded": "Si to 2 Mo and 2 Si; H to 1 Mo (×2)", "bonds_to_the_slab_Å": {"Si2–Mo(s)": [2.6, 2.6], "Si2–Si(s)": [2.75, 2.75], "H3–Mo(s)": [1.81], "H4–Mo(s)": [1.82]}, "own_bonds_Å": {"F1–Si2": 1.62, "Si2–H3": 1.7, "Si2–H4": 1.7, "Si2–F5": 1.62}, "bader_charge_e": -0.49, "bader_charges_e": {"F1": -0.85, "Si2": 2.25, "H3": -0.52, "H4": -0.52, "F5": -0.85}, "work_function_eV": {"clean": 4.7, "with_it": 5.12}, "d_band_centre_of_the_bonded_atoms_when_clean_eV": -0.28, "largest_move_of_a_slab_atom_Å": 0.18, "wavenumbers_cm-1": "82 102 133 175 198 307 363 636 642 795 823 1157 1165 1563 1574", "poses_and_their_eV_above_it_on_the_structures_mesh": [["Si to 2 Mo and 2 Si; H to 1 Mo (×2)", 0.0], ["F to 1 Mo; Si to 2 Mo and 1 Si; H to 1 Mo", 0.6]], "structure_Å": "F1 0.00 0.00 2.72; Si2 1.19 0.35 1.67; H3 0.68 1.95 1.40; H4 1.69 -1.25 1.40; F5 2.37 0.70 2.72; Mo(s) 1.59 -1.15 -0.41; Mo(s) 0.78 1.84 -0.41; Si(s) -0.84 -0.31 -0.06; Si(s) 3.21 1.00 -0.06"}, "run_times": ["a search for a fragment's poses with the learned potential PET-MAD (77 atoms): 924 s on 16 vCPUs (AMD EPYC).", "relaxations with a learned potential, and not DFT (77 atoms): 23 s on one shared H100.", "rev-vdW-DF2 relaxation of a slab, 3 runs (72 to 77 atoms): 31 to 63 s each on 16 vCPUs (AMD EPYC).", "rev-vdW-DF2 single point on a slab, with a search for lower electronic states, 3 runs (72 to 77 atoms): 19 to 351 s each on 16 vCPUs (AMD EPYC).", "r²SCAN+rVV10 single point on a slab, with a search for lower electronic states, 2 runs (72 to 77 atoms): 95 to 188 s each on 16 vCPUs (AMD EPYC).", "optB88-vdW single point on a slab, with a search for lower electronic states, 2 runs (72 to 77 atoms): 30 to 55 s each on 16 vCPUs (AMD EPYC).", "RPBE single point on a slab, with a search for lower electronic states, 2 runs (72 to 77 atoms): 39 to 40 s each on 16 vCPUs (AMD EPYC).", "rev-vdW-DF2 force constants of an adsorbate by finite differences in the DFT code (77 atoms): 472 s on 16 vCPUs (AMD EPYC)."]}